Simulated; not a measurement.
{"formula": "CaAg2GeSe4", "space_group": "I222", "property": "Seebeck coefficient against doping and temperature", "of": {"carriers": "holes"}, "method": {"name": "Boltzmann equation at a constant relaxation time, on HSE06's bands with spin–orbit coupling, as our own script fitted them to its levels and r²SCAN's", "program": "The DFT code and BoltzTraP2 26.3.1", "known_error": "In our tests on 16 doped crystals with gaps under 1 eV in r²SCAN, it missed 66 measured coefficients by 20 μV/K in the median, and nine in ten by under 70."}, "notes": ["BoltzTraP2 interpolated the bands from 179 k-points that symmetry leaves distinct, and misses further points near the edges by about 1 meV.", "The undoped values hang on the gap, and the coefficient above all on the assumption that electrons and holes have the same relaxation time. At 300 and 600 K they hold only for a perfect crystal, since a real one's defects can outnumber so few carriers. At 300 K the coefficient can be tens of μV/K off, since the sums count no state over 18 kT from the Fermi level.", "Each mass is that of one parabolic band with as many holes and the same conductivity or Seebeck coefficient. Those are of the holes alone, and count the undoped crystal's own among them.", "The values without an axis are for grains of all orientations side by side.", "While one sign of carrier conducts, the coefficient depends on how the relaxation time changes with energy, and not on its length. The second set of values has scattering in proportion to the density of states, which in doped crystals missed measurements by more, nearly always falling short, and sometimes had the wrong sign.", "The highest power factor is sought among the dopings of 10¹⁷ to 10²¹ per cm³ that give the coefficient the carriers' own sign, and leave the Fermi level within 0.5 eV of the gap.", "Doping only moves the Fermi level in the static crystal's bands, which is crude at 10²¹ per cm³. Phonon drag and polarons are left out, and whether the crystal can be so doped or so heated isn't calculated.", "The remaining notes are on the crystal's structure and ground state.", "r²SCAN+rVV10 puts Cu's and Ag's filled d levels too high, so such a compound's gap is typically 0.6 to 1.1 eV too narrow, and can close."], "caution": "Some of these results are doubtful; see the notes after them.", "values": {"net_doping_per_cm3": [1e+18, 1e+19, 1e+20, 1e+21], "seebeck_coefficient_microvolt_per_K": {"300 K": [371, 183, 55, null], "600 K": [459, 267, 104, null], "900 K": [301, 317, 143, null]}, "seebeck_coefficient_with_scattering_by_density_of_states_microvolt_per_K": {"300 K": [322, 141, 32, null], "600 K": [407, 218, 66, null], "900 K": [255, 263, 96, null]}, "seebeck_coefficient_by_axis_microvolt_per_K": {"a": {"300 K": [370, 183, 55, null], "600 K": [459, 267, 104, null], "900 K": [276, 317, 144, null]}, "b": {"300 K": [368, 180, 55, null], "600 K": [455, 266, 104, null], "900 K": [111, 311, 143, null]}, "c": {"300 K": [371, 183, 55, null], "600 K": [460, 268, 103, null], "900 K": [373, 318, 142, null]}}, "conductivity_over_relaxation_time_1e18_per_ohm_m_s": {"300 K": [0.088, 0.87, 8.0, null], "600 K": [0.085, 0.84, 7.9, null], "900 K": [0.12, 0.81, 7.6, null]}, "conductivity_over_relaxation_time_by_axis_1e18_per_ohm_m_s": {"a": {"300 K": [0.11, 1.1, 9.7, null], "600 K": [0.1, 1.0, 9.5, null], "900 K": [0.15, 0.98, 9.2, null]}, "b": {"300 K": [0.026, 0.26, 2.3, null], "600 K": [0.025, 0.24, 2.3, null], "900 K": [0.043, 0.24, 2.2, null]}, "c": {"300 K": [0.13, 1.3, 12, null], "600 K": [0.13, 1.3, 12, null], "900 K": [0.17, 1.2, 11, null]}}, "undoped_seebeck_coefficient_microvolt_per_K": {"300 K": -193, "600 K": -71, "900 K": -30}, "undoped_seebeck_coefficient_with_scattering_by_density_of_states_microvolt_per_K": {"300 K": -546, "600 K": -164, "900 K": -29}, "undoped_seebeck_coefficient_by_axis_microvolt_per_K": {"a": {"300 K": -324, "600 K": -133, "900 K": -72}, "b": {"300 K": -565, "600 K": -356, "900 K": -273}, "c": {"300 K": 117, "600 K": 122, "900 K": 121}}, "undoped_conductivity_over_relaxation_time_1e18_per_ohm_m_s": {"300 K": 4.8e-06, "600 K": 0.0062, "900 K": 0.091}, "undoped_conductivity_over_relaxation_time_by_axis_1e18_per_ohm_m_s": {"a": {"300 K": 6.6e-06, "600 K": 0.0084, "900 K": 0.12}, "b": {"300 K": 2.2e-06, "600 K": 0.0031, "900 K": 0.046}, "c": {"300 K": 5.5e-06, "600 K": 0.0073, "900 K": 0.11}}, "undoped_carriers_of_each_sign_per_cm3": {"300 K": 22000000000000.0, "600 K": 3.3e+16, "900 K": 5.4e+17}, "fermi_level_below_the_valence_band_top_eV": {"300 K": [-0.05, 0.03, 0.19, null], "600 K": [-0.15, -0.02, 0.18, null], "900 K": [-0.26, -0.09, 0.16, null]}, "conductivity_mass_in_electron_masses": {"300 K": [0.32, 0.32, 0.35, null], "600 K": [0.33, 0.34, 0.36, null], "900 K": [0.35, 0.35, 0.37, null]}, "seebeck_mass_in_electron_masses": {"300 K": [0.38, 0.38, 0.4, null], "600 K": [0.39, 0.39, 0.4, null], "900 K": [0.4, 0.4, 0.41, null]}, "highest_power_factor_over_relaxation_time_1e10_W_per_m_K2_s": {"300 K": 3.1, "600 K": 8.7, "900 K": 16}, "doping_at_that_power_factor_per_cm3": {"300 K": 2e+19, "600 K": 6e+19, "900 K": 1e+20}, "seebeck_coefficient_at_that_power_factor_microvolt_per_K": {"300 K": 129, "600 K": 131, "900 K": 135}, "gap_of_these_bands_eV": 0.63}, "structure": {"cell": {"a": 7.121, "b": 7.367, "c": 7.431}, "sites": [["Ag", "4g", 0, 0.2997, 0], ["Ca", "2b", 0.5, 0, 0], ["Ge", "2c", 0, 0, 0.5], ["Se", "8k", 0.191, 0.1847, 0.3157]], "relaxed_in": "r²SCAN+rVV10", "starting_structure": "a calculated one, made by putting other elements into a structure from the Materials Project or the Crystallography Open Database and relaxing it with the learned potential PET-OMat"}, "ground_state": {"method": "r²SCAN+rVV10", "program": "dft", "energy_above_hull_meV_per_atom": 45, "magnetic_order": "none"}, "notes_on_the_results": {"notes": ["The bands are r²SCAN's, corrected by a fit to HSE06's own levels at 38 k-points. Near the edges the fit misses a point that is left out of it by about 1 meV, on average.", "The bands have a gap of 0.63 eV, against a gap of 0.20 eV in r²SCAN with spin–orbit coupling.", "Within 0.3 eV of their top, the valence bands have maxima at the zone-boundary point k = (0, 0, 1) (one valley). Here k is in the reciprocal axes of the conventional cell. Valleys with a barrier of under 15 meV between them count as one.", "The undoped crystal's own electrons and holes change the coefficient by 10 μV/K or more up to 10¹⁸ per cm³ at 900 K, and the second set's often at heavier doping and lower temperature too. Those values hang on the gap, and on giving electrons and holes the same relaxation time.", "A null Seebeck coefficient at one doping is where the Fermi level would lie over 0.5 eV beyond the gap, which wasn't calculated."]}, "run_times": {"this_property": ["r²SCAN single point, 2 runs (8 atoms): 10 s (45 k-points) and 19 s (192 k-points) on 4 vCPUs (AMD EPYC).", "r²SCAN single point with band energies, 2 runs (8 atoms, 108 k-points): 15 s (bands at 8 k-points) and 37 s (bands at 102 k-points) on 4 vCPUs (AMD EPYC).", "r²SCAN+SOC single point with band energies, 6 runs (8 atoms, 108 k-points): from 15 s (bands at 38 k-points) to 37 s (bands at 75 k-points) on 16 vCPUs (AMD EPYC), summing to 2.0 min.", "Gaussian-process model of a hybrid's correction to the bands, 3 runs: 2 s each on 4 vCPUs (AMD EPYC), summing to 6 s.", "HSE06+SOC single point with band energies, 2 runs (8 atoms, 3×3×3 k-mesh, light settings): 76 s (bands at 12 k-points) and 3.2 min (bands at 18 k-points) on 16 vCPUs (AMD EPYC).", "BoltzTraP2, band interpolation and Boltzmann transport (8 atoms, 6 bands, 179 irreducible k-points): 10 s on 4 vCPUs (AMD EPYC).", "BoltzTraP2, band interpolation and search for valleys (8 atoms, 6 bands, 179 irreducible k-points): 13 s on 4 vCPUs (AMD EPYC).", "Together these used 1.9 vCPU-hours."]}}